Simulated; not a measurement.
{"formula": "KCa(NH2)3", "space_group": "P2_1/c", "property": "refractive index and optical absorption", "method": {"name": "r²SCAN by independent particles, moved to HSE06's gap, without excitons, local fields, phonons or spin–orbit coupling", "program": "dft", "known_error": "In our tests on 54 crystals with direct gaps over 1.2 eV, it missed the refractive index measured below the gap by 3% on average, while Abbe numbers were about a quarter too high, and absorption near the edge was often only half the measured."}, "notes": ["The onsets share the error of HSE06's gap. In our tests on 150 semiconductors to which it gave 1 to 4 eV, HSE06 missed the measured gap by 0.3 eV on average, and was up to about 1 eV too narrow in ionic ones.", "The remaining notes are on the crystal's structure and ground state.", "The gap in r²SCAN is typically 20 to 30% too narrow, by our tests."], "structure": {"cell": {"a": 6.638, "b": 11.503, "c": 6.643, "beta": 107.51}, "sites": [["K", "4e", 0.2485, 0.088, 0.1132], ["Ca", "4e", 0.3389, 0.7382, 0.5857], ["N", "4e", 0.0917, 0.6644, 0.7643], ["N", "4e", 0.303, 0.5895, 0.3132], ["N", "4e", 0.4011, 0.1711, 0.567], ["H", "4e", 0.0557, 0.5921, 0.8355], ["H", "4e", 0.0462, 0.2106, 0.7732], ["H", "4e", 0.1453, 0.5902, 0.2318], ["H", "4e", 0.2477, 0.1626, 0.5658], ["H", "4e", 0.3457, 0.5088, 0.2773], ["H", "4e", 0.4468, 0.0863, 0.5638]], "relaxed_in": "r²SCAN", "starting_structure": "a calculated one from the Materials Project"}, "values": {"refractive_index_at_long_wavelengths": 1.63, "electronic_permittivity": 2.66, "refractive_index_at_589_nm": 1.66, "refractive_index_at_589_nm_by_polarisation": {"along b": 1.63, "perpendicular to the bc plane": 1.63, "along c": 1.71}, "birefringence_at_long_wavelengths": 0.061, "birefringence_at_589_nm": 0.08, "abbe_number": 31, "onset_of_direct_absorption_at_1_per_μm_eV": 3.7, "onset_above_band_gap_eV": 0.09, "onset_of_direct_absorption_at_10_per_μm_eV": 5.85, "direct_absorption_at_589_nm_per_μm": 0, "efficiency_of_an_ideal_solar_cell_0.5_μm_thick_by_direct_absorption_percent": 0.5}, "ground_state": {"method": "r²SCAN", "program": "dft", "energy_above_hull_meV_per_atom": 0, "magnetic_order": "none"}, "notes_on_the_results": {"notes": ["Every transition is moved up by 0.87 eV, which makes the least direct gap 3.68 eV, as in HSE06. The band gap in HSE06 is 3.61 eV, and without phonons nothing is absorbed between the two.", "The transition across r²SCAN's least direct gap, at Γ, is allowed: its Kane energy 2|p|²/m is 1.40 eV, as a mean over polarisations. That is summed over the 2 transitions within about 0.03 eV of the lowest.", "Some polarisation reaches 1 per μm at 3.68 eV, and at 4.47 eV all of them do, a spread of 0.79 eV. The first polarisation lies at 9° from c and the last along b, 90° apart.", "Up to 11 eV, the mean ε₂, smoothed, has peaks of 2.3 at 7.4 eV and 2.7 at 10.3 eV."]}, "run_times": {"this_property": ["HSE06 single point with band energies (44 atoms, 18 k-points, bands at 4 k-points): 47 s on 16 vCPUs (AMD EPYC).", "r²SCAN single point with independent-particle optics, 2 runs (44 atoms, 40 k-points): 16 s (1 k-point for the optics, 84 empty bands) and 13 min (133 empty bands) on 16 vCPUs (AMD EPYC).", "Together these used 3.8 vCPU-hours."]}}